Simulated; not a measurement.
{"formula": "Cu6InAl6", "space_group": "Immm", "property": "optical response and colour of a metal", "method": {"name": "r²SCAN", "program": "dft", "known_error": "In our tests on 21 metals, its reflectance near 633 nm missed the measured one by 4 percentage points in the median, but by 19 to 28 in copper, TiN and AuAl₂, and in an earlier test by 38 in VN."}, "notes": ["The spectrum is that of independent particles, without local fields or spin–orbit coupling. The free electrons' damping isn't calculated, but taken as 0.1 eV. The transitions between bands are smeared by 0.1 eV, and their lifetimes, which would smooth peaks and dips, are left out.", "A reflectance is a flat surface's at normal incidence, and the colour is that of its mirror reflection in daylight. They and ε are means over polarisations. The film is free-standing and has that mean ε, and the sunlight is AM1.5G. The sphere is far smaller than the wavelength, and a value for a range is a mean over photon energy.", "r²SCAN puts the filled d bands of Cu too high, so any transitions from them begin too low, in a true metal by some tenths of an eV.", "The lowest plasmon is taken as the first energy at which ε₁ rises through zero with an ε₂ under 2, or under 5 if that zero is sharp. The strongest peak of energy loss can lie far higher. Over 8 eV ε₁ often grazes zero, so the plasmon can be many eV wide, and another zero could have counted. Its energy hasn't been tested against measurement."], "structure": {"cell": {"a": 5.002, "b": 8.478, "c": 8.74}, "sites": [["Cu", "4g", 0, 0.24, 0], ["Cu", "8k", 0.25, 0.25, 0.25], ["In", "2b", 0, 0.5, 0.5], ["Al", "4h", 0, 0.1536, 0.5], ["Al", "4i", 0, 0, 0.1941], ["Al", "4j", 0.5, 0, 0.3477]], "relaxed_in": "r²SCAN", "starting_structure": "a calculated one from the Alexandria database"}, "values": {"unscreened_plasma_energy_of_free_electrons_eV": 6.7, "least_unscreened_plasma_energy_over_polarisations_eV": 6.58, "polarisation_of_plasmon_and_onset": "none, as they are those of the mean ε", "lowest_plasmon_eV": 15.0, "interband_onset_eV": null, "reflectance_percent": {"450 nm": 74, "550 nm": 73, "633 nm": 71, "650 nm": 71}, "permittivity_at_633_nm": {"ε1": -16, "ε2": 28}, "interband_ε2": {"0.5 eV": 157, "0.75 eV": 76, "1 eV": 40, "1.25 eV": 30, "1.5 eV": 26, "2 eV": 28, "3 eV": 12, "5 eV": 5.7}, "plasmonic_quality_−ε1/ε2_at_633_nm": 0.58, "colour_CIELAB": {"L*": 88, "a*": -1, "b*": -1, "C*": 1}, "sunlight_absorbed_by_an_opaque_piece_percent": 22, "daylight_through_a_10_nm_film_percent": 14, "width_of_hyperbolic_range_eV": 0.0, "absorption_of_a_small_sphere_in_water_um2_per_um3": {"400 to 700 nm": 9.4, "700 to 1350 nm": 2.8}, "mean_interband_ε2_from_800_to_2500_nm": 56}, "ground_state": {"method": "r²SCAN", "program": "dft", "energy_above_hull_meV_per_atom": 94, "magnetic_order": "none"}, "notes_on_the_results": {"notes": ["The free electrons' plasma energy is 6.70 eV (6.9 along a, 6.6 along b and 6.6 along c). With the transitions between bands, the lowest plasmon lies at 15.00 eV, where the mean ε₁ rises through zero and ε₂, with the free electrons' part, is 0.57.", "The mean ε₂ of the transitions between bands is already over 1 at 0.3 eV, the lowest energy that is looked at, so no onset is given. A clear window, in which it stays under 1 just above the plasmon, is looked for only where the plasmon lies under 5 eV.", "At 633 nm, by axis, ε is −7.9 + 31i along a, −22 + 25i along b and −19 + 29i along c. Depending on the polarisation, it reflects 65% along a, 76% along b and 73% along c, a contrast of 11 points.", "The absorption of a small sphere of it in water has no strong, clear peak between 0.5 and 5 eV, but rises to 84 μm² per μm³ by 5 eV. The sphere's plasmon needs ε₁ near −3.5 and a small ε₂."]}, "run_times": {"this_property": ["r²SCAN single point with independent-particle optics (13 atoms, 320 k-points, 80-point k-mesh for the optics, 134 bands, k·p interpolation between the k-points): 2.2 min on 4 vCPUs (Intel Xeon)."]}}